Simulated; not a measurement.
{"series": "On NiCl₂(10-14) with one added NiCl₂ unit, one Ni atom takes one Me₂amd after another", "what_changes": "their number", "about": "These values are gathered from the members' own records, and the series may have further members that aren't given here. A pair of members is compared in the methods that have both. The methods disagree on it if two put it in opposite orders, each by more than any stated margin, and it's otherwise too close to tell if one is within that margin. Signs are counted likewise. A percentage is null where the mean size is within the margin. Agreement between methods doesn't show that they're right.", "quantities": [{"quantity": "the energy to take up the last ligand from its acid, in eV", "methods_and_checks": ["A model of a step in thermal atomic layer etching. Materials and reagents are varied systematically, so this pair needn't be a known or workable etch. Each value is the energy of its equation's right side less the left, so a large positive one is a very unfavourable step. What isn't in square brackets is a gas. Each gas is the one written molecule, though some would condense or form dimers, as those of Al and Ga do strongly. Plane-wave PAW DFT, with no zero-point terms. Learned potentials proposed the structures, r²SCAN+rVV10 converged them, and any other method is a single point on those. RPBE has no dispersion term, so can put a state that dispersion binds, as it does a large adsorbed molecule, far too high. This sort missed our check against the temperatures at which chlorosilanes and TiCl₄ begin to etch fluoride powders, which tests only an order. Over 17 cases, the energy of an atom's whole removal from one flat face in r²SCAN+rVV10 put 28 of 38 like pairs (74%) in the measured order, where the mark was 75% and chance gives 50%. Those cases rest on seven slabs, and no other ligand or sort of surface was tested. With two or more ligands on the atom, one search alone can miss a far lower form. "], "members": [{"member": "1", "note": "[surface] + H(Me₂amd) → [Ni with 1 Me₂amd] + HCl. It starts from a rebuilt surface, 0.07 eV below the prepared one in r²SCAN+rVV10, in which the Ni atom has moved 2.9 Å and has 4 Cl as neighbours. Me₂amd is N,N'-dimethylacetamidinate. RPBE and rev-vdW-DF2 are less sure here.", "r²SCAN+rVV10": -0.71, "HSE06-D3(BJ)": -0.63, "rev-vdW-DF2": -0.78, "RPBE": 0.03, "ωB97M-V": -0.75}, {"member": "2", "note": "[Ni with 1 Me₂amd] + H(Me₂amd) → [Ni with 2 Me₂amd] + HCl. It starts from a rebuilt surface, 0.07 eV below the prepared one in r²SCAN+rVV10, in which the Ni atom has moved 2.9 Å and has 4 Cl as neighbours. In r²SCAN+rVV10 another spin of the surface lies within 0.3 eV, which the other methods didn't calculate and may prefer. With 2 Me₂amd, the Ni atom has moved 3.6 Å from its place in the rebuilt surface. The Ni ion's spin changes, on which methods differ much. Me₂amd is N,N'-dimethylacetamidinate. rev-vdW-DF2 is less sure here.", "r²SCAN+rVV10": -0.08, "HSE06-D3(BJ)": 0.2, "rev-vdW-DF2": -0.72, "RPBE": 0.33}], "agreement": {"margin": 0.03, "all methods but RPBE": {"on_each_member's_sign": {"agree": 1, "disagree": 1}, "on_each_pair's_order": {"agree": 1, "disagree": 0}}, "all methods": {"on_each_member's_sign": {"agree": 0, "disagree": 1, "too_close_to_tell": 1}, "on_each_pair's_order": {"agree": 1, "disagree": 0}}, "HSE06-D3(BJ) against r²SCAN+rVV10": {"on_each_member's_sign": {"agree": 1, "disagree": 1}, "on_each_pair's_order": {"agree": 1, "disagree": 0}, "mean_difference": 0.18, "mean_absolute_difference_as_percent_of_the_mean_size": 45.6, "mean_absolute_difference_in_changes_between_members_as_percent_of_their_mean_size": 31.7}, "rev-vdW-DF2 against r²SCAN+rVV10": {"on_each_member's_sign": {"agree": 2, "disagree": 0}, "on_each_pair's_order": {"agree": 1, "disagree": 0}, "mean_difference": -0.355, "mean_absolute_difference_as_percent_of_the_mean_size": 89.9, "mean_absolute_difference_in_changes_between_members_as_percent_of_their_mean_size": 90.5}, "RPBE against r²SCAN+rVV10": {"on_each_member's_sign": {"agree": 0, "disagree": 1, "too_close_to_tell": 1}, "on_each_pair's_order": {"agree": 1, "disagree": 0}, "mean_difference": 0.575, "mean_absolute_difference_as_percent_of_the_mean_size": 145.6, "mean_absolute_difference_in_changes_between_members_as_percent_of_their_mean_size": 52.4}}}, {"quantity": "the energy for the atom to leave with its ligands, in eV", "methods_and_checks": ["A model of a step in thermal atomic layer etching. Materials and reagents are varied systematically, so this pair needn't be a known or workable etch. Each value is the energy of its equation's right side less the left, so a large positive one is a very unfavourable step. What isn't in square brackets is a gas. Each gas is the one written molecule, though some would condense or form dimers, as those of Al and Ga do strongly. Plane-wave PAW DFT, with no zero-point terms. Learned potentials proposed the structures, r²SCAN+rVV10 converged them, and any other method is a single point on those. RPBE has no dispersion term, so can put a state that dispersion binds, as it does a large adsorbed molecule, far too high. This sort missed our check against the temperatures at which chlorosilanes and TiCl₄ begin to etch fluoride powders, which tests only an order. Over 17 cases, the energy of an atom's whole removal from one flat face in r²SCAN+rVV10 put 28 of 38 like pairs (74%) in the measured order, where the mark was 75% and chance gives 50%. Those cases rest on seven slabs, and no other ligand or sort of surface was tested. With two or more ligands on the atom, one search alone can miss a far lower form. "], "members": [{"member": "1", "note": "[Ni with 1 Me₂amd] → [vacancy] + NiCl(Me₂amd). It starts from a rebuilt surface, 0.07 eV below the prepared one in r²SCAN+rVV10, in which the Ni atom has moved 2.9 Å and has 4 Cl as neighbours. rev-vdW-DF2 is less sure here.", "r²SCAN+rVV10": 2.31, "HSE06-D3(BJ)": 2.18, "rev-vdW-DF2": 1.9, "RPBE": 0.34, "ωB97M-V": 2.36}, {"member": "2", "note": "[Ni with 2 Me₂amd] → [vacancy] + Ni(Me₂amd)₂. It starts from a rebuilt surface, 0.07 eV below the prepared one in r²SCAN+rVV10, in which the Ni atom has moved 2.9 Å and has 4 Cl as neighbours. In r²SCAN+rVV10 another spin of the surface lies within 0.3 eV, which the other methods didn't calculate and may prefer. With 2 Me₂amd, the Ni atom has moved 3.6 Å from its place in the rebuilt surface. rev-vdW-DF2 is less sure here.", "r²SCAN+rVV10": 2.66, "HSE06-D3(BJ)": 2.45, "rev-vdW-DF2": 2.45, "RPBE": 0.3}], "agreement": {"margin": 0.03, "all methods but RPBE": {"on_each_member's_sign": {"agree": 2, "disagree": 0}, "on_each_pair's_order": {"agree": 1, "disagree": 0}}, "all methods": {"on_each_member's_sign": {"agree": 2, "disagree": 0}, "on_each_pair's_order": {"agree": 0, "disagree": 1}}, "HSE06-D3(BJ) against r²SCAN+rVV10": {"on_each_member's_sign": {"agree": 2, "disagree": 0}, "on_each_pair's_order": {"agree": 1, "disagree": 0}, "mean_difference": -0.17, "mean_absolute_difference_as_percent_of_the_mean_size": 6.8, "mean_absolute_difference_in_changes_between_members_as_percent_of_their_mean_size": 22.9}, "rev-vdW-DF2 against r²SCAN+rVV10": {"on_each_member's_sign": {"agree": 2, "disagree": 0}, "on_each_pair's_order": {"agree": 1, "disagree": 0}, "mean_difference": -0.31, "mean_absolute_difference_as_percent_of_the_mean_size": 12.5, "mean_absolute_difference_in_changes_between_members_as_percent_of_their_mean_size": 57.1}, "RPBE against r²SCAN+rVV10": {"on_each_member's_sign": {"agree": 2, "disagree": 0}, "on_each_pair's_order": {"agree": 0, "disagree": 1}, "mean_difference": -2.17, "mean_absolute_difference_as_percent_of_the_mean_size": 87.1, "mean_absolute_difference_in_changes_between_members_as_percent_of_their_mean_size": 111.4}}}, {"quantity": "the energy of the whole removal from this site, in eV", "methods_and_checks": ["A model of a step in thermal atomic layer etching. Materials and reagents are varied systematically, so this pair needn't be a known or workable etch. Each value is the energy of its equation's right side less the left, so a large positive one is a very unfavourable step. What isn't in square brackets is a gas. Each gas is the one written molecule, though some would condense or form dimers, as those of Al and Ga do strongly. Plane-wave PAW DFT, with no zero-point terms. Learned potentials proposed the structures, r²SCAN+rVV10 converged them, and any other method is a single point on those. RPBE has no dispersion term, so can put a state that dispersion binds, as it does a large adsorbed molecule, far too high. This sort missed our check against the temperatures at which chlorosilanes and TiCl₄ begin to etch fluoride powders, which tests only an order. Over 17 cases, the energy of an atom's whole removal from one flat face in r²SCAN+rVV10 put 28 of 38 like pairs (74%) in the measured order, where the mark was 75% and chance gives 50%. Those cases rest on seven slabs, and no other ligand or sort of surface was tested. With two or more ligands on the atom, one search alone can miss a far lower form. "], "members": [{"member": "1", "note": "[surface] + H(Me₂amd) → [vacancy] + NiCl(Me₂amd) + HCl. It starts from a rebuilt surface, 0.07 eV below the prepared one in r²SCAN+rVV10, in which the Ni atom has moved 2.9 Å and has 4 Cl as neighbours. RPBE and rev-vdW-DF2 are less sure here.", "r²SCAN+rVV10": 1.6, "HSE06-D3(BJ)": 1.54, "rev-vdW-DF2": 1.12, "ωB97M-V": 1.61}, {"member": "2", "note": "[surface] + 2 H(Me₂amd) → [vacancy] + Ni(Me₂amd)₂ + 2 HCl. It starts from a rebuilt surface, 0.07 eV below the prepared one in r²SCAN+rVV10, in which the Ni atom has moved 2.9 Å and has 4 Cl as neighbours. The Ni ion's spin changes, on which methods differ much. RPBE and rev-vdW-DF2 are less sure here.", "r²SCAN+rVV10": 1.86, "HSE06-D3(BJ)": 2.01, "rev-vdW-DF2": 0.95, "ωB97M-V": 2.02}]}, {"quantity": "the energy of the whole removal from the bulk crystal, in eV", "methods_and_checks": ["A model of a step in thermal atomic layer etching. Materials and reagents are varied systematically, so this pair needn't be a known or workable etch. Each value is the energy of its equation's right side less the left, so a large positive one is a very unfavourable step. What isn't in square brackets is a gas. Each gas is the one written molecule, though some would condense or form dimers, as those of Al and Ga do strongly. Plane-wave PAW DFT, with no zero-point terms. Learned potentials proposed the structures, r²SCAN+rVV10 converged them, and any other method is a single point on those. RPBE has no dispersion term, so can put a state that dispersion binds, as it does a large adsorbed molecule, far too high. This sort missed our check against the temperatures at which chlorosilanes and TiCl₄ begin to etch fluoride powders, which tests only an order. Over 17 cases, the energy of an atom's whole removal from one flat face in r²SCAN+rVV10 put 28 of 38 like pairs (74%) in the measured order, where the mark was 75% and chance gives 50%. Those cases rest on seven slabs, and no other ligand or sort of surface was tested. With two or more ligands on the atom, one search alone can miss a far lower form. "], "members": [{"member": "1", "note": "[Ni's share of the crystal] + H(Me₂amd) → NiCl(Me₂amd) + HCl.", "r²SCAN+rVV10": 2.67, "HSE06-D3(BJ)": 2.66, "rev-vdW-DF2": 2.12, "RPBE": 1.12, "ωB97M-V": 2.74}, {"member": "2", "note": "[Ni's share of the crystal] + 2 H(Me₂amd) → Ni(Me₂amd)₂ + 2 HCl. The Ni ion's spin changes, on which methods differ much.", "r²SCAN+rVV10": 2.93, "HSE06-D3(BJ)": 3.13, "rev-vdW-DF2": 1.95, "RPBE": 1.41, "ωB97M-V": 3.14}], "agreement": {"margin": 0.03, "all methods but RPBE": {"on_each_member's_sign": {"agree": 2, "disagree": 0}, "on_each_pair's_order": {"agree": 0, "disagree": 1}}, "all methods": {"on_each_member's_sign": {"agree": 2, "disagree": 0}, "on_each_pair's_order": {"agree": 0, "disagree": 1}}, "HSE06-D3(BJ) against r²SCAN+rVV10": {"on_each_member's_sign": {"agree": 2, "disagree": 0}, "on_each_pair's_order": {"agree": 1, "disagree": 0}, "mean_difference": 0.095, "mean_absolute_difference_as_percent_of_the_mean_size": 3.7, "mean_absolute_difference_in_changes_between_members_as_percent_of_their_mean_size": 80.8}, "rev-vdW-DF2 against r²SCAN+rVV10": {"on_each_member's_sign": {"agree": 2, "disagree": 0}, "on_each_pair's_order": {"agree": 0, "disagree": 1}, "mean_difference": -0.765, "mean_absolute_difference_as_percent_of_the_mean_size": 27.3, "mean_absolute_difference_in_changes_between_members_as_percent_of_their_mean_size": 165.4}, "ωB97M-V against r²SCAN+rVV10": {"on_each_member's_sign": {"agree": 2, "disagree": 0}, "on_each_pair's_order": {"agree": 1, "disagree": 0}, "mean_difference": 0.14, "mean_absolute_difference_as_percent_of_the_mean_size": 5.0, "mean_absolute_difference_in_changes_between_members_as_percent_of_their_mean_size": 53.8}, "RPBE against r²SCAN+rVV10": {"on_each_member's_sign": {"agree": 2, "disagree": 0}, "on_each_pair's_order": {"agree": 1, "disagree": 0}, "mean_difference": -1.54, "mean_absolute_difference_as_percent_of_the_mean_size": 54.8, "mean_absolute_difference_in_changes_between_members_as_percent_of_their_mean_size": 11.5}}}]}